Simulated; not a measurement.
{"formula": "MoCrB", "space_group": "Pnma", "property": "orbital make-up of the electronic states", "method": {"name": "r²SCAN, with Löwdin's projections of the states", "program": "our DFT code", "known_error": "In our tests on 61 crystals, our DFT code and VASP agreed within 0.05 eV on a centre and 1 point on a share nine times in ten, but another choice of orbitals often changes a share by 10 to 60% of itself, and typically moves a centre by 0.1 eV, or by 0.3 for an early metal's d and 0.7 for a metal's p."}, "notes": ["Our DFT code projects the states on free atoms' orbitals, made orthogonal by Löwdin's method, and our own script averages over energy, so counts and shares are approximate.", "A shell's centre is the mean energy of the middle 80% of its filled states, over all its element's atoms, and its marks are the means around their 10% and 90% points. Its count includes its share of the bonds, so a formally empty shell has one too.", "Energies are from the Fermi level, and states are counted down to −17 eV. A shell may have gaps between its marks, so its centre is a mean and needn't be a level. Weight in a distant band can pull a mark far out, and the centre too.", "Densities of states are of both spins, and are converged to about 5%, except beside narrow peaks and in dips. Those at the Fermi level are averaged over about 0.1 eV, so beside a steep edge they take in its tail.", "The rest of the states lies in shells that aren't named, such as most elements' outer s, or in no orbital, as between the atoms. Most metals' empty p shells aren't projected on, so their neighbours' counts and shares take in part of that weight.", "The remaining notes are on the crystal's structure and ground state.", "r²SCAN puts the magnetic metals Cr, Fe and Co too low in energy beside many of their compounds, so one that has been made can seem unstable, most of all where that element is among its competing phases."], "values": {"filled_shells": {"Mo 4d": {"electrons_per_atom": 5.1, "centre_eV": -3.47, "lower_mark_eV": -6.8, "upper_mark_eV": -1.1}, "Cr 3d": {"electrons_per_atom": 5.1, "centre_eV": -2.79, "lower_mark_eV": -5.7, "upper_mark_eV": -0.7}, "B 2p": {"electrons_per_atom": 2.5, "centre_eV": -4.15, "lower_mark_eV": -6.2, "upper_mark_eV": -2.0}}, "states_at_the_fermi_level_per_eV_per_atom": 0.62, "mean_states_per_eV_per_atom_in_ranges_from_the_fermi_level": {"−1.5 to 0 eV": 0.39, "−0.3 to 0 eV": 0.54, "0 to 0.3 eV": 0.74, "0 to 1.5 eV": 0.93}, "shares_at_the_fermi_level_percent": {"Cr 3d": 57, "Mo 4d": 36, "B 2p": 5, "the rest": 2}, "states_at_the_fermi_level_per_eV_per_atom_of_its_element": {"Mo 4d": 0.67, "Cr 3d": 1.07, "B 2p": 0.087}}, "structure": {"cell": {"a": 5.891, "b": 3.049, "c": 7.114}, "sites": [["Mo", "4c", 0.0319, 0.25, 0.1712], ["Cr", "4c", 0.138, 0.25, 0.5569], ["B", "4c", 0.2628, 0.25, 0.8591]], "relaxed_in": "r²SCAN", "starting_structure": "a calculated one from the Open Quantum Materials Database"}, "ground_state": {"method": "r²SCAN", "program": "our DFT code", "energy_above_hull_meV_per_atom": 35, "magnetic_order": "none"}, "notes_on_the_results": {"notes": ["Within 1.5 eV of the Fermi level the density of states, per eV and atom and averaged over about 0.1 eV, is highest (1.35) at +1.05 eV. Within 1.5 eV of the Fermi level it is lowest (0.28) at −1.20 eV."]}, "run_times": {"this_property": ["Our DFT code, r²SCAN single point with density of states (12 atoms, 360 k-points, 2,079-point k-mesh for the density of states): 24 s on 16 vCPUs (AMD EPYC)."]}}